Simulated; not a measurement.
{"formula": "C2H6N2O2", "space_group": "P2_1/c", "property": "refractive index and optical absorption", "method": {"name": "r²SCAN+rVV10 by independent particles, moved to HSE06's gap, without excitons, local fields, phonons or spin–orbit coupling", "program": "dft", "known_error": "In our tests on three crystals of molecules or rare-gas atoms the refractive index was 6 to 9% too high, partly because their relaxed cells are denser than the measured ones."}, "notes": ["Local fields, which are strong in a molecule or a molecular ion, would lower the index most along its bonds, and can halve the birefringence, though they hardly changed a carbonate's.", "The onsets rest on HSE06's gap, which is too narrow in such crystals, and leave out excitons, which lower a real edge and so take back much of that error, or reverse it. In our two tests, that gap lay 0.3 and 0.4 eV above the measured edge of absorption.", "Coordinates of k are in the reciprocal axes of the conventional cell.", "The remaining notes are on the crystal's structure and ground state.", "In a crystal of molecules, the gap in r²SCAN+rVV10 was typically 35 to 45% narrower than by G₀W₀ in our tests."], "structure": {"cell": {"a": 7.229, "b": 6.873, "c": 9.764, "beta": 125.3}, "sites": [["C", "4e", 0.1923, 0.1139, 0.3269], ["C", "4e", 0.2023, 0.627, 0.2701], ["H", "4e", 0.0707, 0.6074, 0.4171], ["H", "4e", 0.1736, 0.7436, 0.1841], ["H", "4e", 0.2086, 0.4897, 0.2168], ["H", "4e", 0.2638, 0.1904, 0.0708], ["H", "4e", 0.3642, 0.6514, 0.3901], ["H", "4e", 0.4923, 0.0356, 0.3715], ["O", "4e", 0.2604, 0.0662, 0.1216], ["O", "4e", 0.2638, 0.1124, 0.4789], ["N", "4e", 0.0267, 0.6262, 0.299], ["N", "4e", 0.3472, 0.1129, 0.2886]], "relaxed_in": "r²SCAN+rVV10", "starting_structure": "a measured one from the Crystallography Open Database"}, "values": {"refractive_index_at_long_wavelengths": 1.59, "electronic_permittivity": 2.52, "refractive_index_at_589_nm": 1.6, "refractive_index_at_589_nm_by_polarisation": {"along b": 1.48, "at 19° from a": 1.64, "at 17° from c": 1.68}, "birefringence_at_long_wavelengths": 0.194, "birefringence_at_589_nm": 0.204, "abbe_number": 54, "onset_of_direct_absorption_at_1_per_μm_eV": 6.71, "onset_above_band_gap_eV": 0.23, "onset_of_direct_absorption_at_10_per_μm_eV": 6.94, "direct_absorption_at_589_nm_per_μm": 0, "efficiency_of_an_ideal_solar_cell_0.5_μm_thick_by_direct_absorption_percent": 0.0}, "ground_state": {"method": "r²SCAN+rVV10", "program": "dft", "energy_above_hull_meV_per_atom": 257, "magnetic_order": "none"}, "notes_on_the_results": {"notes": ["Every transition is moved up by 1.18 eV, which makes the least direct gap 6.48 eV, as in HSE06. That is also its band gap.", "The transition across r²SCAN+rVV10's least direct gap, at the zone-boundary point k = (0.5, 0, 0), is forbidden or nearly so: its Kane energy 2|p|²/m is under 0.01 eV. The first transition at that point whose mean Kane energy is 1 eV or more lies 0.47 eV higher.", "Some polarisation reaches 1 per μm at 6.62 eV, and at 6.93 eV all of them do, a spread of 0.31 eV. The first polarisation lies at 54° from c and the last along b, 90° apart.", "Up to 13 eV, the mean ε₂, smoothed by 0.1 eV, has a peak of 4.0 at 7.2 eV."]}, "run_times": {"this_property": ["HSE06 single point with band energies (48 atoms, 18 k-points, bands at 6 k-points): 40 s on 16 vCPUs (Intel Xeon).", "r²SCAN+rVV10 single point with independent-particle optics (48 atoms, 40 k-points, 177 bands, k·p interpolation between the k-points): 41 s on 16 vCPUs (Intel Xeon).", "r²SCAN+rVV10 single point with independent-particle optics (48 atoms, 40 k-points, 1 k-point for the optics, 73 empty bands): 19 s on 16 vCPUs (Intel Xeon).", "Together these used 27 vCPU-minutes."]}}